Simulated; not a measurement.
{"title": "Electromigration barriers: the Ir adatom on Ir(100)", "crystal": {"formula": "Ir", "structure": "fcc", "space group": "Fm-3m (225)", "r²SCAN conventional cell's edges in Å, and its angles": [3.845, 3.845, 3.845, 90.0, 90.0, 90.0]}, "face": "An ideal cut, bare and relaxed, with no search for a reconstruction.", "method": "Plane-wave PAW DFT, in a periodic slab of 80 atoms, 7.6 Å thick, with its lowest layers held, about 15 Å of vacuum and a dipole correction, at the perfect crystal's lattice at 0 K, with no spin–orbit coupling or zero-point energy. The learned potential PET-MAD proposed the starting structures, and gives none of the values. Structures and vibrations are r²SCAN's, without spin, with 0.25 eV of Gaussian smearing and k-points about 0.20 Å⁻¹ apart. Energies are single points on an interpolated mesh that is twice as fine, extrapolated from 0.15 eV of smearing to none, each with a search for lower electronic and magnetic states at 0.29 Å⁻¹. PBEsol and RPBE take those structures, scaled to their own volumes of the crystal. The smooth cutoff's middle is 570 eV in r²SCAN and 360 eV in the others.", "lab_check": "This method missed its lab check. The main method differed from 11 measured barriers of a metal's own adatom, on faces of Al, Cu, Ir, Rh and W, by 22% on average (9 too high), and gave no value for 1 more. Our limit for passing is 20%. Vacancies, formation energies and compounds' faces are unchecked.", "our_tests": "In r²SCAN, on pure metals, larger slabs moved 47 defects' easiest barriers on average by 5% of their mean size (0.29 eV at most, and 8 by over 10%), their formation energies by 10% (0.22 eV, and 22), and 39 activation energies by 4% (0.28 eV, and 7). Denser k-points moved barriers and activation energies by under 1% on average, and δD's prefactor by up to twofold. Compounds' faces weren't tested so. A search can miss a lower form or route. ", "about": "As this defect travels it carries 1 Ir atom with it. A migration barrier is the highest saddle of the lowest route found on which the defect advances without end, over the lowest form that has the same atoms, which needn't lie on that route. How much it carries depends on its number too, so the activation energy adds its formation energy, with atoms taken from or given to the bulk. δD is its number per area in equilibrium, with its vibrations' entropy, times its diffusion coefficient and an atom's volume, on a terrace with no steps or thermal expansion. Neither δD nor the activation energy is given where it forms for under 0.15 eV in this slab, since a face with so cheap a defect wouldn't stay as it was cut. Rates are from classical harmonic transition-state theory, with the forms in equilibrium with each other, and are poor for barriers under about 0.15 eV. All methods use r²SCAN's vibrations of all the free atoms, in which any mode under 0.7 THz counts as that, but for a saddle's unstable one. Diffusion is that of a walk on the listed hops. A hop with no prefactor of its own takes that of r²SCAN's limiting one, and a form with no vibrations of its own takes the entropy of r²SCAN's lowest. The walk's count of parallel paths can be threefold off. The temperatures stand for a working chip, an accelerated test and the hottest step in making its wiring, at zero pressure. The current's force isn't calculated here. Lengths are in Å, volumes in Å³, charges in e and moments in μB. Bader charges are rough, and are left out where the program found their basins unstable.", "search": {"about": "The potential tried the extra atom's hops, alone and in exchange with a neighbour. The defect could have at most two further misplaced atoms or empty sites, within about 5 Å, and no deeper than 1.6 Å. It sought no saddle over 7 eV. r²SCAN screened the likely hops by single points, and refined the lowest routes by climbing-image elastic bands.", "on the potential": {"forms": 3, "elastic bands": 36}, "in r²SCAN": {"single points": 7, "relaxations": 4, "elastic bands": 2}}, "formation energy of its lowest form, eV": {"r²SCAN": 0.75, "PBEsol": 0.97, "RPBE": 0.68, "spread": "0.30 eV, or 37% of their mean size"}, "supercell": [[10.8752, 0.0, 0.0], [0.0, 10.8752, 0.0], [0.0, 0.0, 23.0]], "top layers of the clean face, in r²SCAN": {"Ir": {"mean Bader charge": -0.06}}, "forms, with energies over each method's lowest": [{"form": 1, "energy, eV": {"r²SCAN": 0.0, "PBEsol": 0.0, "RPBE": 0.0}, "in r²SCAN": {"parts": [{"part": "Ir adatom", "height over the top": 1.66, "straight beneath": "Ir, 3.5 down", "neighbours": {"Ir": "4 at 2.53"}, "Bader charge": -0.07, "moment": 0.76}], "structure": {"elements, in order": "Ir81", "positions": [[0.0, 0.0, 6.5], [1.3594, 1.3594, 8.4225], [0.0, 2.7188, 6.5], [1.3594, 4.0782, 8.4225], [0.0, 5.4376, 6.5], [1.3594, 6.797, 8.4225], [0.0, 8.1564, 6.5], [1.3594, 9.5158, 8.4225], [2.7188, 0.0, 6.5], [4.0782, 1.3594, 8.4225], [2.7188, 2.7188, 6.5], [4.0782, 4.0782, 8.4225], [2.7188, 5.4376, 6.5], [4.0782, 6.797, 8.4225], [2.7188, 8.1564, 6.5], [4.0782, 9.5158, 8.4225], [5.4376, 0.0, 6.5], [6.797, 1.3594, 8.4225], [5.4376, 2.7188, 6.5], [6.797, 4.0782, 8.4225], [5.4376, 5.4376, 6.5], [6.797, 6.797, 8.4225], [5.4376, 8.1564, 6.5], [6.797, 9.5158, 8.4225], [8.1564, 0.0, 6.5], [9.5158, 1.3594, 8.4225], [8.1564, 2.7188, 6.5], [9.5158, 4.0782, 8.4225], [8.1564, 5.4376, 6.5], [9.5158, 6.797, 8.4225], [8.1564, 8.1564, 6.5], [9.5158, 9.5158, 8.4225], [0.0044, 0.0044, 10.3487], [1.3594, 1.3594, 12.2924], [-0.0291, -0.029, 14.1747], [0.0044, 2.7145, 10.3486], [1.3594, 4.0844, 12.2991], [-0.029, 2.7479, 14.1747], [-0.0008, 5.4343, 10.3441], [1.3593, 6.797, 12.2952], [-0.0132, 5.4444, 14.0967], [-0.0008, 8.1597, 10.3441], [1.3594, 9.5097, 12.2991], [-0.0132, 8.1497, 14.0965], [2.7144, 0.0044, 10.3488], [4.0844, 1.3594, 12.2992], [2.7477, -0.0288, 14.1746], [2.7144, 2.7144, 10.3488], [4.0764, 4.0764, 12.2914], [2.7476, 2.7478, 14.1745], [2.7195, 5.4343, 10.3441], [4.0843, 6.797, 12.2768], [2.7319, 5.4445, 14.0967], [2.7195, 8.1598, 10.3441], [4.0764, 9.5177, 12.2914], [2.7319, 8.1496, 14.0967], [5.4343, -0.0008, 10.3441], [6.7971, 1.3594, 12.2952], [5.4446, -0.0131, 14.0967], [5.4343, 2.7196, 10.3441], [6.797, 4.0844, 12.2768], [5.4445, 2.7319, 14.0967], [5.4443, 5.4443, 10.321], [6.797, 6.797, 12.2828], [5.4426, 5.4426, 14.0947], [5.4443, 8.1497, 10.321], [6.797, 9.5096, 12.2768], [5.4426, 8.1514, 14.0947], [8.1597, -0.0008, 10.3441], [9.5096, 1.3594, 12.299], [8.1498, -0.0131, 14.0965], [8.1597, 2.7196, 10.3441], [9.5176, 4.0765, 12.2912], [8.1498, 2.7319, 14.0966], [8.1496, 5.4444, 10.321], [9.5095, 6.797, 12.2767], [8.1514, 5.4427, 14.0946], [8.1496, 8.1497, 10.3209], [9.5176, 9.5176, 12.2912], [8.1514, 8.1514, 14.0946], [1.3591, 1.3594, 15.7628]]}}}, {"form": 2, "energy, eV": {"r²SCAN": 0.36, "PBEsol": 0.63, "RPBE": 0.39}, "in r²SCAN": {"parts": [{"part": "Ir adatom", "height over the top": 1.35, "straight beneath": "no atom", "neighbours": {"Ir": "1 at 2.37, 2 at 2.41, 1 at 3.00"}}], "dumbbell": "Ir and Ir share Ir's site, 2.37 Å apart.", "other atoms far off any site, with that distance": [["Ir", 1.8]]}}], "hops, with energies likewise": [{"hop": 1, "from form": 2, "to form": 1, "moves": ["Ir goes 1.72 Å, from off the sites to Ir's site"], "saddle, eV": {"r²SCAN": 0.48, "PBEsol": 0.69, "RPBE": 0.5}, "r²SCAN Vineyard prefactor from form 1, THz": 1.4}], "directions": {"in any direction": {"the hops in one period of r²SCAN's route, each in some orientation and sense": [1, 1], "limiting hop": {"r²SCAN": 1, "PBEsol": 1, "RPBE": 1}, "migration barrier, eV": {"r²SCAN": 0.48, "PBEsol": 0.69, "RPBE": 0.5, "spread": "0.20 eV, or 36% of their mean size"}, "activation energy, with its formation, eV": {"r²SCAN": 1.24, "PBEsol": 1.66, "RPBE": 1.17, "spread": "0.49 eV, or 36% of their mean size"}, "rates": {"r²SCAN unstable mode, i THz": 1.2, "r²SCAN Vineyard prefactor from form 1, in the fixed cell, THz": 1.4, "log10 of the passages over one such saddle each way, per second, over the number of defects in the lowest form": {"100 °C": {"r²SCAN": 5.6, "PBEsol": 2.9, "RPBE": 5.4, "spread": 2.7}, "300 °C": {"r²SCAN": 7.9, "PBEsol": 6.1, "RPBE": 7.8, "spread": 1.8}, "400 °C": {"r²SCAN": 8.5, "PBEsol": 7.0, "RPBE": 8.4, "spread": 1.5}}}, "log10 of the defect's own diffusion coefficient at 300 °C, in cm²/s": {"r²SCAN": -7.3, "PBEsol": -9.0, "RPBE": -7.4}, "log10 of δD, in cm³/s": {"100 °C": {"r²SCAN": -26.4, "PBEsol": -32.2, "RPBE": -25.6, "spread": 6.6}, "300 °C": {"r²SCAN": -20.6, "PBEsol": -24.3, "RPBE": -20.0, "spread": 4.3}, "400 °C": {"r²SCAN": -19.0, "PBEsol": -22.2, "RPBE": -18.5, "spread": 3.7}}, "limiting saddle, in r²SCAN": {"moving atoms": [{"element": "Ir", "off the straight line": 0.11, "neighbours": {"Ir": "1 at 2.36, 2 at 2.41, 1 at 2.88"}, "Bader charge": 0.03}], "structure": {"elements, in order": "Ir81", "positions": [[0.0, 0.0, 6.5], [1.3594, 1.3594, 8.4225], [0.0, 2.7188, 6.5], [1.3594, 4.0782, 8.4225], [0.0, 5.4376, 6.5], [1.3594, 6.797, 8.4225], [0.0, 8.1564, 6.5], [1.3594, 9.5158, 8.4225], [2.7188, 0.0, 6.5], [4.0782, 1.3594, 8.4225], [2.7188, 2.7188, 6.5], [4.0782, 4.0782, 8.4225], [2.7188, 5.4376, 6.5], [4.0782, 6.797, 8.4225], [2.7188, 8.1564, 6.5], [4.0782, 9.5158, 8.4225], [5.4376, 0.0, 6.5], [6.797, 1.3594, 8.4225], [5.4376, 2.7188, 6.5], [6.797, 4.0782, 8.4225], [5.4376, 5.4376, 6.5], [6.797, 6.797, 8.4225], [5.4376, 8.1564, 6.5], [6.797, 9.5158, 8.4225], [8.1564, 0.0, 6.5], [9.5158, 1.3594, 8.4225], [8.1564, 2.7188, 6.5], [9.5158, 4.0782, 8.4225], [8.1564, 5.4376, 6.5], [9.5158, 6.797, 8.4225], [8.1564, 8.1564, 6.5], [9.5158, 9.5158, 8.4225], [0.0005, -0.0005, 10.3695], [1.3642, 1.3568, 12.3024], [-0.0027, 2.7123, 10.3553], [1.3635, 4.0842, 12.2745], [0.0303, 2.7991, 14.1347], [-0.0032, 5.4385, 10.3388], [1.3583, 6.7907, 12.2863], [0.0029, 5.442, 14.0854], [-0.0006, 8.1619, 10.3506], [1.358, 9.5173, 12.2613], [0.0058, 8.1727, 14.1279], [2.7133, 0.0006, 10.3505], [4.0714, 1.3556, 12.2943], [2.7024, -0.0059, 14.1279], [2.7226, 2.7247, 10.3345], [4.0789, 4.0742, 12.281], [2.7266, 2.7211, 14.0905], [2.7282, 5.4454, 10.322], [4.0759, 6.7993, 12.2867], [2.7263, 5.4374, 14.0904], [2.7225, 8.1527, 10.3336], [4.0845, 9.5169, 12.2864], [2.7191, 8.1561, 14.1158], [5.4367, 0.0032, 10.3388], [6.7786, 1.3621, 12.2752], [5.4331, -0.0029, 14.0854], [5.445, 2.7289, 10.3226], [6.8022, 4.0731, 12.2859], [5.4399, 2.7246, 14.0939], [5.4374, 5.4378, 10.3299], [6.801, 6.7963, 12.281], [5.4388, 5.4364, 14.0888], [5.4299, 8.1471, 10.322], [6.791, 9.5118, 12.2745], [5.4378, 8.149, 14.0904], [8.1629, 0.0027, 10.3553], [9.5389, 1.3363, 12.3267], [8.0762, -0.0303, 14.1348], [8.165, 2.7102, 10.3551], [9.5132, 4.0966, 12.2752], [8.1484, 2.7268, 14.1203], [8.1463, 5.4302, 10.3226], [9.5197, 6.8038, 12.2943], [8.1507, 5.4354, 14.0939], [8.1505, 8.1527, 10.3345], [9.5184, 9.511, 12.3024], [8.1541, 8.1487, 14.0906], [0.9477, -0.9479, 15.5515], [-0.6843, 0.6843, 15.0516]]}}}}, "repeated in a wider and thicker slab of 175 sites, with no vibrations": {"formation energy, eV": {"r²SCAN": 0.71, "PBEsol": 0.96, "RPBE": 0.65}, "migration barrier, eV": {"in any direction": {"r²SCAN": 0.45, "PBEsol": 0.67, "RPBE": 0.48}}, "notes": ["The search found other magnetic states, lower by up to 0.02 eV in r²SCAN. Their energies are used, but their structures weren't relaxed again. r²SCAN tends to overstate metals' magnetism."]}, "for reference, copper's adatom on (111), calculated alike": {"migration barrier, eV": {"r²SCAN": 0.05, "PBEsol": 0.05, "RPBE": 0.05}, "activation energy, with its formation, eV": {"r²SCAN": 0.94, "PBEsol": 0.99, "RPBE": 0.75}}, "doubts": ["Some of these results are doubtful; see the notes after them."], "notes_on_the_results": {"doubts": ["The search found other magnetic states, lower by up to 0.02 eV in r²SCAN. Their energies are used, but their structures weren't relaxed again. r²SCAN tends to overstate metals' magnetism."]}, "run_times": ["r²SCAN relaxation of the crystal, and its stresses in each functional, in the DFT code (1 atoms): 17 s on 16 vCPUs (AMD EPYC).", "r²SCAN relaxation of the clean face in the DFT code, 2 runs (5 to 7 atoms): 6 to 8 s each on 16 vCPUs (AMD EPYC).", "r²SCAN relaxation, 8 runs (80 to 176 atoms): 8 to 19 s each on one H200.", "r²SCAN single point, with a search for lower electronic states, in the DFT code, 8 runs (80 to 176 atoms): 29 to 94 s each on one H200.", "PBEsol single point, with a search for lower electronic states, in the DFT code, 8 runs (80 to 176 atoms): 16 to 29 s each on one H200.", "RPBE single point, with a search for lower electronic states, in the DFT code, 8 runs (80 to 176 atoms): 15 to 31 s each on one H200.", "r²SCAN vibrations in the DFT code, 3 runs (80 to 81 atoms): 25 to 497 s each on one H200.", "search for forms and paths on a learned potential, 2 runs (81 to 176 atoms): 276 to 765 s each on 16 vCPUs (AMD EPYC, Intel Xeon).", "r²SCAN single points on proposed structures in the DFT code, 3 runs (81 to 176 atoms): 9 to 34 s each on one H200.", "r²SCAN climbing-image elastic band in the DFT code, 3 runs (81 to 176 atoms): 40 to 72 s each on one H200."]}